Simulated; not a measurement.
{"formula": "Ca3Al2Ge2", "space_group": "Immm", "property": "pair of antisites", "of": {"defect": "Al and Ge on each other's sites", "charge": 0}, "method": {"name": "r²SCAN supercell, relaxed in a fixed cell", "program": "dft", "known_error": "It wasn't checked against measurement; in our tests larger cells changed it by up to 0.52 eV, and may change it by more where the two atoms aren't neighbours or leave their sites."}, "notes": ["Two nearby atoms of unlike elements, from among Al, Ca and Ge, were exchanged in a supercell of 49 atoms that repeats every 10.0 Å, and all atoms were relaxed in the fixed cell.", "An element's sites are numbered in the order in which the structure lists them."], "values": {"energy_to_exchange_two_nearby_atoms_eV": 0.71}, "structure": {"cell": {"a": 4.107, "b": 4.568, "c": 18.511}, "sites": [["Ca", "2a", 0, 0, 0], ["Ca", "4j", 0.5, 0, 0.1858], ["Al", "4i", 0, 0, 0.4319], ["Ge", "4j", 0.5, 0, 0.3544]], "relaxed_in": "r²SCAN", "starting_structure": "a calculated one from the Materials Project"}, "ground_state": {"method": "r²SCAN", "program": "dft", "energy_above_hull_meV_per_atom": 0, "magnetic_order": "none"}, "notes_on_the_results": {"notes": ["The cheapest pair that stays exchanged is Al–Ge (2.50 Å), whose exchange takes 0.71 eV.", "The mean distance to the atoms that were nearest to each site goes from 2.51 to 2.50 Å with Ge on Al's site (2 Al and 1 Ge) and from 2.50 to 2.51 Å with Al on Ge's site (1 Ge and 1 Al).", "A learned potential (PET-OMat) gave DFT its first guesses, and found no other low minimum by pushing the atoms around this pair, leaving aside any in which it goes back. Also relaxed: Al–Ca2 (5.23 Å), 2.25 eV higher; Al–Ca2 (3.16 Å), 2.44 eV higher; Al–Ca2 (5.00 Å), 2.71 eV higher; Al–Ca2 (5.18 Å), 3.21 eV higher; Ca2–Ge (3.16 Å), 4.69 eV higher. Part of that comparison is only on the relaxation's coarser k-points. Al–Ca1 (3.32 Å) and another Al–Ca1 (3.32 Å) don't count, since on relaxing one of the two atoms goes back to its own site. Further pairs were relaxed only with that potential, which puts Ca2–Ge (3.12 Å), Ca1–Ge (3.53 Å) and Al–Ca1 (6.69 Å) higher, though it can misrank them."]}, "run_times": {"this_property": ["The learned potential PET-OMat, relaxations of a supercell with an antisite pair, 2 runs (49 atoms): 29 s (6 defect positions) and 35 s (5 defect positions) on 16 vCPUs (Intel Xeon).", "r²SCAN relaxation in a fixed cell, 10 runs (49 atoms, 18 k-points): from 34 s (5 steps) to 2.2 min (13 steps) on 16 vCPUs (AMD EPYC), summing to 11 min.", "r²SCAN single point, 3 runs: from 25 s (7 atoms, 840 k-points) to 2.7 min (49 atoms, 120 k-points) on 16 vCPUs (AMD EPYC), summing to 5.6 min.", "r²SCAN single point (7 atoms, 126 k-points): 11 s on 4 vCPUs (AMD EPYC).", "Together these used 4.9 vCPU-hours.", "Its runs, timed or not, include those on the perfect crystal."]}}